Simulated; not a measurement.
{"formula": "NaH2PO4·H2O", "space_group": "Pna2_1", "property": "large polarons", "method": {"name": "r²SCAN, by Fröhlich's model and Feynman's solution of it, from the band masses, the Born charges and the vibrations at Γ", "program": "dft", "known_error": "In our tests on six simple semiconductors and halides, the electrons' coupling lay within 20% of the value that follows from measurements in five (listed by Devreese, arXiv:cond-mat/0004497) and was half of it in CuCl (whose measured phonon we took from memory), and holes, edges of d or f bands and compounds of Pb, Bi or Po weren't tested."}, "notes": ["Masses are in electron masses, at the polar phonons' energy from each band edge, and α is the Fröhlich coupling. The model leaves out short-range forces, which can trap a carrier whatever its α.", "Here k is in the reciprocal vectors of the cell that is given.", "The remaining notes are on the crystal's structure and ground state.", "The gap in r²SCAN is typically 20 to 30% too narrow, by our tests."], "caution": "The crystal's structure or ground state is in some doubt; see the notes after the results.", "values": {"electron_frohlich_coupling": 3.02, "electron_polaron_binding_meV": 211, "electron_polaron_mass_m_e": 1.0, "hole_frohlich_coupling": null, "hole_polaron_binding_meV": null, "hole_polaron_mass_m_e": null, "mean_longitudinal_polar_phonon_meV": 67}, "structure": {"cell": {"a": 7.567, "b": 7.823, "c": 7.344}, "sites": [["Na", "4a", 0.0015, 0.0154, 0], ["H", "4a", 0.0521, 0.3913, 0.0197], ["H", "4a", 0.1929, 0.7323, 0.7712], ["H", "4a", 0.2128, 0.6607, 0.1347], ["H", "4a", 0.2226, 0.4086, 0.2571], ["P", "4a", 0.1251, 0.3765, 0.7354], ["O", "4a", 0.0425, 0.5462, 0.1546], ["O", "4a", 0.076, 0.2984, 0.9281], ["O", "4a", 0.1657, 0.2119, 0.6195], ["O", "4a", 0.163, 0.8534, 0.7687], ["O", "4a", 0.2202, 0.9953, 0.2471]], "relaxed_in": "r²SCAN", "starting_structure": "a calculated one from the Materials Project"}, "ground_state": {"method": "r²SCAN", "program": "dft", "energy_above_hull_meV_per_atom": 1, "magnetic_order": "none"}, "notes_on_the_results": {"notes": ["ε∞ is 2.20 and ε₀ is 5.16, and 1/ε∞ − 1/ε₀, as a mean over directions, is 0.260. The longitudinal polar modes that screen most lie between 20 and 354 meV. One mean stands for them only roughly.", "Electrons, at Γ: the conductivity mass is 0.54, and α uses ⟨√m⟩² = 0.53. Summed over the polar modes, α is 3.02, and with a mean phonon of 67 meV the length √(ħ/2mω) is 10.3 Å. The polaron is bound by 211 meV, and its mass is 1.0.", "Holes, at a point near k = (0, 0.25, 0): the conductivity mass is 17, and α uses ⟨√m⟩² = 13. Summed over the polar modes, α is 14.94, and with a mean phonon of 67 meV the length √(ħ/2mω) is 2.1 Å. The polaron is bound by 1790 meV, and its mass is 16000. With the band's anisotropy, the coupling adds to the polaron's mass, to first order, as α = 17.78 would in a round band. By direction and band, the masses run from about 5.3 to 35 or more, so one mass stands for them only roughly. The polaron's binding and mass are unsure, since so strongly coupled a carrier may well trap itself and hop, which a large polaron's model doesn't describe. Many carriers would lie further from the edge than the band was followed, so the conductivity mass and the polaron's mass are rough. None of these numbers for the holes counts as a value, since in some directions their band turns back short of the energy at which its mass is fitted, so that the fitted masses jump from one direction to the next.", "Each band within 0.12 eV of an edge is calculated out to 0.4 Å⁻¹ from it, and interpolated smoothly between the calculated directions. The conductivity mass is from the carriers' mean squared speed in those bands, by Boltzmann's weights. Their kT is set to two fifths of the phonons' energy, so that a parabolic band's current would be carried at that energy.", "For the coupling and the range of masses, a band is taken as a parabola in each direction, which understates α and the polaron's mass where it flattens further out. Where it doesn't reach the phonons' energy, the parabola is fitted where it comes nearest to that, and is rough. In the coupling, a split-off band counts by its Boltzmann factor at 300 K, or is left out if it's over 0.04 eV away and flat in some direction. A polaron's mass is the conductivity mass times the factor that Feynman's whole solution gives for the ellipsoid that best fits its band.", "The remaining notes are on the crystal's structure and ground state.", "Learned potentials relaxed some other structures of this formula and put them higher, and DFT didn't calculate them, so one may still be lower."]}, "run_times": {"this_property": ["r²SCAN DFPT Γ-point phonons, permittivity and Born charges with their ground state (44 atoms, 3×3×3 k-mesh, further k-points of its own for the field's response): 3.3 min on 16 vCPUs (Intel Xeon).", "r²SCAN single point with band energies, 2 runs (44 atoms, 3×3×3 k-mesh): 35 s (bands at 56 k-points) and 45 s (bands at 98 k-points) on 16 vCPUs (Intel Xeon).", "Together these used 75 vCPU-minutes."]}}